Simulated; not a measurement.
{"formula": "Sr3Te4O11", "space_group": "P-1", "property": "effective masses", "method": {"name": "r²SCAN without spin–orbit coupling or phonons, as the bare bands' conductivity masses, averaged over each edge's carriers at 300 K", "program": "The DFT code and BoltzTraP2 26.3.1", "known_error": "We have no test on bands as narrow as its holes', whose masses depend strongly on the functional, and whose real carriers often hop as small polarons, while in our tests the electrons' masses of 12 semiconductors were 8% off HSE06's."}, "notes": ["A carrier's mass is the harmonic mean over directions.", "The distance to the next band is the least at one k-point, among the states within 0.1 eV of the edge.", "Coordinates of k are in the reciprocal axes of the conventional cell.", "The remaining notes are on the crystal's structure and ground state.", "A measured crystal that otherwise matches it is reported with a distortion to a lower symmetry, which the calculated one lacks.", "The gap in r²SCAN is typically 20 to 30% too narrow, by our tests."], "values": {"electron_mass_mₑ": 1.9, "electron_masses_by_direction_mₑ": {"at 13° from [111]": 1.3, "at 4° from a": 1.4, "at 2° from [01−1]": 10}, "electron_density_of_states_mass_mₑ": 3.0, "effective_density_of_conduction_states_at_300_K_per_cm3": 1.3e+20, "conduction_bottom_at": "near k = (0.02, 0.25, −0.27)", "distance_to_the_next_conduction_band_eV": 0.16, "hole_mass_mₑ": 6.0, "hole_masses_by_direction_mₑ": {"at 24° from [101]": 2.7, "at 18° from [110]": 12, "at 11° from [011]": 22}, "hole_density_of_states_mass_mₑ": 7.8, "effective_density_of_valence_states_at_300_K_per_cm3": 5.5e+20, "valence_top_at": "near k = (0.17, −0.46, 0.33)", "distance_to_the_next_valence_band_eV": 0.0}, "structure": {"cell": {"a": 7.538, "b": 9.309, "c": 9.587, "alpha": 97.95, "beta": 109.67, "gamma": 101.83}, "sites": [["Sr", "2i", 0.1367, 0.4201, 0.1778], ["Sr", "2i", 0.2956, 0.5413, 0.6155], ["Sr", "2i", 0.3093, 0.0316, 0.1189], ["Te", "2i", 0.0139, 0.7521, 0.2736], ["Te", "2i", 0.0769, 0.8592, 0.7005], ["Te", "2i", 0.4596, 0.196, 0.547], ["Te", "2i", 0.4966, 0.6899, 0.0393], ["O", "2i", 0.0084, 0.9363, 0.8595], ["O", "2i", 0.0261, 0.649, 0.0989], ["O", "2i", 0.0474, 0.605, 0.3857], ["O", "2i", 0.1679, 0.2853, 0.4055], ["O", "2i", 0.1989, 0.7254, 0.7984], ["O", "2i", 0.2976, 0.3592, 0.8088], ["O", "2i", 0.3085, 0.8617, 0.3331], ["O", "2i", 0.3968, 0.3185, 0.1101], ["O", "2i", 0.4296, 0.1014, 0.8945], ["O", "2i", 0.4396, 0.597, 0.3732], ["O", "2i", 0.4795, 0.8091, 0.6243]], "relaxed_in": "r²SCAN", "starting_structure": "a measured one from the Crystallography Open Database"}, "ground_state": {"method": "r²SCAN", "program": "dft", "energy_above_hull_meV_per_atom": 0, "magnetic_order": "none"}, "notes_on_the_results": {"notes": ["The remaining notes are on the crystal's structure and ground state.", "The crystal's relaxation began in space group P1 with 36 atoms in the primitive cell, and ended within 0.03 Å of the higher symmetry of space group P-1."]}, "run_times": {"this_property": ["r²SCAN single point with band energies, 7 runs (36 atoms, 18 k-points): from 19 s (bands at 2 k-points) to 3.0 min (bands at 320 k-points) on 16 vCPUs (AMD EPYC), summing to 13 min.", "BoltzTraP2, band interpolation and Boltzmann transport (36 atoms, 7 bands, 574 irreducible k-points): 23 s on 4 vCPUs (AMD EPYC).", "Together these used 3.4 vCPU-hours."]}}